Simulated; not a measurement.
{"formula": "Zn2OS", "space_group": "I-42d", "property": "point defect", "of": {"defect": "O on S's site"}, "method": {"name": "HSE06 supercell at one k-point, with the atoms held where r²SCAN left them after a search in PBEsol, and corrected for its size", "program": "VASP 6.6.1, with our DFT code for the band gap and the permittivities, and pydefect 0.10.1 for the correction"}, "notes": ["Charges from +2 to −2 were calculated, in a supercell of 64 atoms whose images lie 9.9 Å apart. There, at one mean-value k-point, away from Γ, VASP relaxed 16 defect structures with PBEsol, and then, with r²SCAN, the best at each charge that the defect held. A relaxation stops, often at its first step in the second functional, once it is predicted to gain under 4 meV more in the first or 8 meV in the second, and that gain is counted. One that runs out of steps may have up to 50 meV left. The size correction (after Kumagai and Oba) uses a static permittivity of 9.4 to 9.7 by axis.", "VASP then ran HSE06 on one of the defect's structures and on the perfect cell, with the atoms held. Those are the states that were stable in r²SCAN or might become so, and the hybrid hasn't tested any other charge. The valence-band top is the perfect cell's highest level, moved by r²SCAN's step from its k-point to the true top, and the gap of 2.6 eV is HSE06's by our DFT code.", "An electron that might trap itself beside it wasn't sought. Only the nearest neighbours are listed, so longer bonds may be left out.", "The remaining notes are on the crystal's structure and ground state.", "The gap of an oxide of Zn, Cd, In or tetravalent Sn in r²SCAN is often half the real one."], "caution": "Some of these results are doubtful; see the notes after them.", "structure": {"cell": {"a": 4.958, "c": 9.901}, "sites": [["Zn", "8d", 0.1943, 0.25, 0.125], ["O", "4a", 0, 0, 0], ["S", "4b", 0, 0, 0.5]], "relaxed_in": "r²SCAN", "starting_structure": "a calculated one from the Open Quantum Materials Database"}, "values": {"host_band_gap_eV": 2.56, "stable_charges": [0], "transition_levels": []}, "ground_state": {"method": "r²SCAN", "program": "our DFT code", "energy_above_hull_meV_per_atom": 65, "magnetic_order": "none"}, "notes_on_the_results": {"notes": ["The defect is neutral at every Fermi level, with no level found in the gap. No positive state was found to be stable in the gap. No negative state was found to be stable in the gap.", "Counting from the valence-band top, the study from r²SCAN's energies, in the same gap, has no level in the gap.", "At a charge of 0, it has 4 Zn at 2.05 Å, where S had 4 Zn at 2.32 Å.", "HSE06 often makes so wide a gap too narrow, by a few tenths of an eV or, in the widest, by over 2 eV, so levels may lie further from one edge or both than is given, and one just inside the true gap may be missed."], "on_the_method": {"known_error": "This sort of defect wasn't checked systematically, but donors' levels deeper than 0.1 eV were 0.3 eV from measured ones on average, and anion vacancies' 0.5 eV."}}, "run_times": {"this_property": ["Our DFT code, r²SCAN single point (8 atoms, 75 k-points): 6 s on 4 vCPUs (Intel Xeon).", "Our DFT code, HSE06 single point with band energies (8 atoms, 75 k-points, bands at 1 k-point): 17 s on 16 vCPUs (AMD EPYC).", "Our DFT code, r²SCAN single point with band energies (8 atoms, 147 k-points, bands at 4 k-points): 8 s on 4 vCPUs (AMD EPYC).", "Our DFT code, r²SCAN DFPT Γ-point phonons, permittivity and Born charges with their ground state (8 atoms, 128 k-points, 432-point k-mesh for the density and further k-points of its own for the field's response): 28 s on 16 vCPUs (AMD EPYC).", "pydefect, finite-size charge corrections, 13 runs: 2 s each on 4 vCPUs, summing to 26 s.", "Its runs, timed or not, include those on the perfect crystal, and the semilocal search for the defect's structures."]}}